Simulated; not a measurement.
{"formula": "Pd2InSb", "space_group": "P2_1/c", "property": "Mössbauer parameters", "of": {"nucleus": "121Sb"}, "method": {"name": "r²SCAN", "program": "dft", "known_error": "In our tests its isomer shifts missed 16 measured ones by 0.5 mm/s on average, and its quadrupole couplings missed 83 measured ones of various elements, three of them Sb's, by 10% in the median."}, "notes": ["The parameters are for atoms at rest. Velocities are for the γ ray of 37.13 keV. The coupling is eQVzz, for the ground level's tabulated quadrupole moment Q of −543 mb (Stone, IAEA, INDC(NDS)-0833, 2021).", "The isomer shift is against InSb, from the density at the nucleus by a straight line that is fitted to the measured shifts of 16 sites. In our tests that line put InSb itself at +0.47 mm/s, and not at zero. How well it ranks similar crystals hasn't been tested.", "Spin–orbit coupling is left out, which can move the gradients at and beside In and Sb. In our tests it moved some heavy elements' by next to nothing, and Bi's in Bi₂Se₃ by over half."], "values": {"sites": {"Sb": {"isomer_shift_mm_per_s": -0.17, "quadrupole_coupling_mm_per_s": 4.1, "Vzz_1e21_V_per_m2": -9.36, "asymmetry": 0.36, "Vzz_axis": "at 14° to its shortest bond (to Pd)"}}}, "structure": {"cell": {"a": 7.891, "b": 6.453, "c": 6.148, "beta": 90.16}, "sites": [["Pd", "4e", 0.1131, 0.1936, 0.4904], ["Pd", "4e", 0.3692, 0.6878, 0.0089], ["In", "4e", 0.3771, 0.1029, 0.1956], ["Sb", "4e", 0.1346, 0.5809, 0.3094]], "relaxed_in": "r²SCAN", "starting_structure": "a calculated one from the Alexandria database"}, "ground_state": {"method": "r²SCAN", "program": "dft", "energy_above_hull_meV_per_atom": 6, "magnetic_order": "none"}, "notes_on_the_results": {"notes": ["By Löwdin's projections, Sb's valence shell holds 1.63 s and 3.27 p electrons, of which the p orbital along the axis of Vzz holds 1.15 electrons, and the two across it 1.06 each on average. These counts move charge from anions to cations, so they compare only between sites with like neighbours, and to about 0.03 electron. In our tests an imbalance of under 0.2 electron followed the gradient poorly. In a few test crystals an s electron was worth about −19 mm/s of shift, and a p electron +1."]}, "run_times": {"this_property": ["r²SCAN single point with electric field gradients, 2 runs (16 atoms): 14 s (280 k-points) and 40 s (588 k-points) on 16 vCPUs (AMD EPYC).", "r²SCAN single point (16 atoms, 280 k-points): 32 s on 16 vCPUs (AMD EPYC).", "Together these used 23 vCPU-minutes."]}}